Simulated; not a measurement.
{"formula": "Tl3PaV2Te6", "space_group": "C2/m", "property": "band gap", "method": {"name": "HSE06, without phonons or spin–orbit coupling", "program": "dft", "known_error": "We have no test on such magnets, and in our tests on four magnetic dioxides of actinides HSE06 missed the measured gap by 0.3 eV on average."}, "notes": ["The least direct gap is taken within one spin.", "HSE06 can open a false gap in a magnetic chalcogenide, pnictide or intermetallic compound of V, Cr, Fe, Co or Ni that is really a metal, or make a real gap far too wide: in one of our tests three times the measured one.", "Spin–orbit coupling, which is left out, splits a partly filled f shell, and may change this gap markedly.", "Coordinates of k are in the reciprocal axes of the conventional cell.", "The remaining notes are on the crystal's structure and ground state.", "Few compounds of Pa have been made, so a missing competing phase is likelier than usual.", "A partly filled 5f shell has several states in r²SCAN, and a calculation can end in one that is up to 0.1 eV per atom above the lowest, with another gap and another ranking of the magnetic orders.", "r²SCAN+rVV10 can choose the wrong magnetic order, or give one to a crystal that really has none."], "caution": "The crystal's structure or ground state is in some doubt; see the notes after the results.", "structure": {"cell": {"a": 7.219, "b": 12.467, "c": 8.512, "beta": 106.44}, "sites": [["Tl", "2a", 0, 0, 0], ["Tl", "4g", 0, 0.3407, 0], ["Pa", "2d", 0, 0.5, 0.5], ["V", "4h", 0, 0.1679, 0.5], ["Te", "4i", 0.2155, 0, 0.6983], ["Te", "8j", 0.2427, 0.3254, 0.704]], "relaxed_in": "r²SCAN+rVV10", "starting_structure": "a calculated one from the Alexandria database"}, "values": {"band_gap_eV": 0.94, "gap_type": "between opposite spins", "valence_top_at": "zone-boundary point k = (0, 0, 0.5)", "conduction_bottom_at": "zone-boundary point k = (0, 1, 0)", "least_direct_gap_eV": 1.37, "least_direct_gap_at": "zone-boundary point k = (0, 0, 0.5)", "band_gap_with_spin_orbit_eV": null}, "ground_state": {"method": "r²SCAN+rVV10", "program": "dft", "energy_above_hull_meV_per_atom": 0, "band_gap_eV": 0.57, "band_gap_with_spin_orbit_eV": 0.5, "magnetic_order": "ferromagnetic"}, "notes_on_the_results": {"notes": ["The valence top is in the minority spin, and the conduction bottom in the other.", "HSE06 with spin–orbit coupling isn't set up here for magnets. The change that the coupling makes in r²SCAN+rVV10 would leave a gap of 0.87 eV, but what it does to this partly filled shell there needn't hold in HSE06.", "The remaining notes are on the crystal's structure and ground state.", "The ground state's moments on protactinium are the spins alone, without the orbital moments that spin–orbit coupling brings. The real moments on protactinium, and their order, may be quite different, or they may vanish."]}, "run_times": {"this_property": ["HSE06 single point with band energies, 2 runs (12 atoms, 3×3×3 k-mesh, bands at 8 k-points, spin-polarised): 12 min each on 16 vCPUs (Intel Xeon).", "PBEsol+U single point, 3 runs (12 atoms, 8 k-points, spin-polarised): 13 to 66 s each on 4 vCPUs (Intel Xeon), summing to 1.8 min.", "PBEsol+U search for the lowest filling of the orbitals (12 atoms, 8 k-points, spin-polarised, light settings): 1.8 min on 4 vCPUs (Intel Xeon).", "Together these used 6.6 vCPU-hours."]}}